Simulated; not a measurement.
{"formula": "Bi4SnSe7", "space_group": "P-3m1", "property": "effective masses", "method": {"name": "r²SCAN+rVV10 without spin–orbit coupling or phonons, as the bare bands' conductivity masses, averaged over each edge's carriers at 300 K", "program": "The DFT code and BoltzTraP2 26.3.1", "known_error": "In our tests on two lead chalcogenides, of whose gaps spin–orbit coupling takes much, masses without it were about four times the measured ones or more."}, "notes": ["A carrier's mass is the harmonic mean over directions.", "The distance to the next band is the least at one k-point, among the states within 0.1 eV of the edge.", "The remaining notes are on the crystal's structure and ground state.", "Without spin–orbit coupling, the gap in r²SCAN+rVV10 of a compound of Pb, Bi or Po can be far wider than the real one, as it is in PbTe and Bi₂Te₃.", "With spin–orbit coupling a gap in r²SCAN+rVV10 is usually too narrow, so it needn't be nearer the real one than the gap without."], "caution": "Some of these results are doubtful; see the notes after them.", "values": {"electron_mass_mₑ": 0.22, "electron_masses_by_direction_mₑ": {"in the ab plane": 0.15, "along c": 1.1}, "electron_density_of_states_mass_mₑ": 0.24, "effective_density_of_conduction_states_at_300_K_per_cm3": 2.9e+18, "conduction_bottom_at": "A", "distance_to_the_next_conduction_band_eV": 0.09, "hole_mass_mₑ": 0.71, "hole_masses_by_direction_mₑ": {"in the ab plane": 0.67, "along c": 0.8}, "hole_density_of_states_mass_mₑ": 0.64, "effective_density_of_valence_states_at_300_K_per_cm3": 1.3e+19, "valence_top_at": "A", "distance_to_the_next_valence_band_eV": 0.12}, "structure": {"cell": {"a": 4.157, "c": 23.003}, "sites": [["Bi", "2d", "1/3", "2/3", 0.1612], ["Bi", "2d", "1/3", "2/3", 0.4162], ["Sn", "1a", 0, 0, 0], ["Se", "1b", 0, 0, 0.5], ["Se", "2c", 0, 0, 0.2281], ["Se", "2d", "1/3", "2/3", 0.6511], ["Se", "2d", "1/3", "2/3", 0.9236]], "relaxed_in": "r²SCAN+rVV10", "starting_structure": "a calculated one from the Alexandria database"}, "ground_state": {"method": "r²SCAN+rVV10", "program": "dft", "energy_above_hull_meV_per_atom": 6, "magnetic_order": "none"}, "notes_on_the_results": {"notes": ["Spin–orbit coupling, which is left out, takes much of HSE06's gap, so the real masses may be far from these, and even several times lighter.", "Spin–orbit coupling may invert these bands, which would make these masses false."]}, "run_times": {"this_property": ["r²SCAN+rVV10 single point with band energies, 6 runs (12 atoms, 144 k-points): from 10 s (bands at 28 k-points) to 39 s (bands at 320 k-points) on 16 vCPUs (AMD EPYC), summing to 2.5 min.", "BoltzTraP2, band interpolation and Boltzmann transport (12 atoms, 5 bands, 368 irreducible k-points): 24 s on 4 vCPUs (AMD EPYC).", "Together these used 42 vCPU-minutes."]}}